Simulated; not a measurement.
{"formula": "Mg2BN2Br", "space_group": "C2/c", "property": "Seebeck coefficient against doping and temperature", "of": {"carriers": "holes"}, "method": {"name": "Boltzmann equation at a constant relaxation time, on HSE06's bands with spin–orbit coupling, as our own script fitted them to its levels and r²SCAN's", "program": "The DFT code and BoltzTraP2 26.3.1", "known_error": "In our only tests with gaps over 1 eV in r²SCAN, on three oxides and TiCoSb, whose gaps reach 2.2 eV, it fell short of all 14 measured coefficients, typically by a third."}, "notes": ["BoltzTraP2 interpolated the bands from 291 k-points that symmetry leaves distinct, and misses further points near the edges by about 1 meV.", "Each mass is that of one parabolic band with as many holes and the same conductivity or Seebeck coefficient.", "The values without an axis are for grains of all orientations side by side. In so low a symmetry the axes are the conductivity's principal ones, which are found anew at each doping and temperature.", "While one sign of carrier conducts, the coefficient depends on how the relaxation time changes with energy, and not on its length. The second set of values has scattering in proportion to the density of states, which in doped crystals missed measurements by more, nearly always falling short, and sometimes had the wrong sign.", "Doping only moves the Fermi level in the static crystal's bands, which is crude at 10²¹ per cm³. Phonon drag and polarons are left out, and whether the crystal can be so doped or so heated isn't calculated.", "The remaining notes are on the crystal's structure and ground state.", "The gap in r²SCAN is typically 20 to 30% too narrow, by our tests."], "caution": "Some of these results are doubtful; see the notes after them.", "structure": {"cell": {"a": 9.143, "b": 6.618, "c": 6.49, "beta": 109.36}, "sites": [["Mg", "8f", 0.2421, 0.1029, 0.1637], ["B", "4e", 0, 0.8869, 0.25], ["N", "8f", 0.1549, 0.1126, 0.822], ["Br", "4e", 0, 0.3693, 0.25]], "relaxed_in": "r²SCAN", "starting_structure": "a calculated one from the Materials Project"}, "values": {"net_doping_per_cm3": [1e+18, 1e+19, 1e+20, 1e+21], "seebeck_coefficient_microvolt_per_K": {"300 K": [658, 461, 267, 101], "600 K": [741, 543, 346, 156], "900 K": [782, 584, 386, 192]}, "seebeck_coefficient_with_scattering_by_density_of_states_microvolt_per_K": {"300 K": [595, 398, 207, 65], "600 K": [690, 492, 296, 117], "900 K": [740, 541, 344, 154]}, "seebeck_coefficient_by_axis_microvolt_per_K": {"best conducting": {"300 K": [660, 462, 269, 110], "600 K": [752, 554, 357, 168], "900 K": [794, 596, 398, 202]}, "second": {"300 K": [657, 459, 265, 89], "600 K": [724, 525, 327, 132], "900 K": [757, 559, 361, 163]}, "third": {"300 K": [659, 461, 267, 108], "600 K": [760, 562, 365, 183], "900 K": [814, 616, 419, 228]}}, "conductivity_over_relaxation_time_1e18_per_ohm_m_s": {"300 K": [0.015, 0.15, 1.5, 13], "600 K": [0.012, 0.12, 1.2, 11], "900 K": [0.01, 0.1, 0.99, 9.1]}, "conductivity_over_relaxation_time_by_axis_1e18_per_ohm_m_s": {"best conducting": {"300 K": [0.021, 0.21, 2.1, 19], "600 K": [0.018, 0.18, 1.8, 17], "900 K": [0.016, 0.16, 1.6, 15]}, "second": {"300 K": [0.019, 0.19, 1.9, 16], "600 K": [0.015, 0.15, 1.4, 12], "900 K": [0.011, 0.11, 1.1, 9.3]}, "third": {"300 K": [0.0036, 0.036, 0.36, 3.1], "600 K": [0.0031, 0.031, 0.31, 2.9], "900 K": [0.0029, 0.029, 0.29, 2.8]}}, "fermi_level_below_the_valence_band_top_eV": {"300 K": [-0.13, -0.07, -0.01, 0.08], "600 K": [-0.33, -0.21, -0.09, 0.06], "900 K": [-0.54, -0.36, -0.18, 0.01]}, "conductivity_mass_in_electron_masses": {"300 K": [1.9, 1.9, 1.9, 2.2], "600 K": [2.3, 2.3, 2.4, 2.6], "900 K": [2.8, 2.8, 2.9, 3.1]}, "seebeck_mass_in_electron_masses": {"300 K": [3.6, 3.6, 3.6, 3.6], "600 K": [3.4, 3.4, 3.4, 3.2], "900 K": [3.1, 3.1, 3.1, 3.0]}, "highest_power_factor_over_relaxation_time_1e10_W_per_m_K2_s": {"300 K": 15, "600 K": 27, "900 K": 33}, "doping_at_that_power_factor_per_cm3": {"300 K": 5e+20, "600 K": 8e+20, "900 K": 1e+21}, "seebeck_coefficient_at_that_power_factor_microvolt_per_K": {"300 K": 148, "600 K": 174, "900 K": 192}, "gap_of_these_bands_eV": 4.61}, "ground_state": {"method": "r²SCAN", "program": "dft", "energy_above_hull_meV_per_atom": 6, "magnetic_order": "none"}, "notes_on_the_results": {"notes": ["The bands are r²SCAN's, corrected by a fit to HSE06's own levels at 48 k-points. Near the edges the fit misses a point that is left out of it by about 5 meV, on average.", "The bands have a gap of 4.61 eV, against a gap of 3.97 eV in r²SCAN with spin–orbit coupling.", "Within 0.3 eV of their top, the valence bands have maxima at a point near k = (0.56, 0, 0.13) (2 valleys) and at a point near k = (0, 0.58, 0) (2 valleys, 0.27 eV lower). Here k is in the reciprocal axes of the conventional cell. Valleys with a barrier of under 15 meV between them count as one.", "The highest power factor is sought among the dopings of 10¹⁷ to 10²¹ per cm³ that give the coefficient the carriers' own sign, and leave the Fermi level within 0.5 eV of the gap. At 900 K it is still rising at one of those limits."]}, "run_times": {"this_property": ["r²SCAN+SOC single point with band energies, 6 runs (12 atoms, 48 k-points): from 7 s (bands at 12 k-points) to 28 s (bands at 115 k-points) on 16 vCPUs, summing to 99 s.", "Gaussian-process model of a hybrid's correction to the bands, 3 runs: 1 to 2 s each on 4 vCPUs (AMD EPYC), summing to 4 s.", "HSE06+SOC single point with band energies, 2 runs (12 atoms, 30 k-points, light settings): 99 s (bands at 20 k-points) and 1.9 min (bands at 16 k-points) on 16 vCPUs (Intel Xeon).", "BoltzTraP2, band interpolation and Boltzmann transport (12 atoms, 8 bands, 291 irreducible k-points): 6 s on 4 vCPUs (AMD EPYC).", "BoltzTraP2, band interpolation and search for valleys (12 atoms, 8 bands, 291 irreducible k-points): 3 s on 4 vCPUs (AMD EPYC).", "Together these used 83 vCPU-minutes."]}}